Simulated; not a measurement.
{"formula": "VB", "space_group": "I4_1/amd", "property": "plasma frequency and Fermi velocity", "method": {"name": "r²SCAN", "program": "The DFT code and BoltzTraP2 26.3.1", "known_error": "In our tests on 28 metals, its plasma frequencies missed the measured ones by 13% in the median and were mostly too high, most of all in the magnets Fe and FeSn, at 1.7 and 2.6 times the measured."}, "notes": ["BoltzTraP2 interpolated the bands from 641 irreducible k-points. The sums over the Fermi surface are at 300 K, without spin–orbit coupling. The plasma frequency is Drude's, unscreened. All electrons are taken to have one mean free path λ, which isn't calculated. Correlations that make electrons heavier are left out."], "structure": {"origin_choice": 2, "cell": {"a": 2.988, "c": 16.054}, "sites": [["V", "8e", 0, 0.25, 0.0743], ["B", "8e", 0, 0.25, 0.2189]], "relaxed_in": "r²SCAN", "starting_structure": "a guess, made by putting other elements into another crystal's structure, and relaxing or resizing it with learned potentials"}, "values": {"plasma_frequency_eV": 3.86, "rms_fermi_velocity_1e5_m_per_s": 3.91, "resistivity_times_mean_free_path_1e-16_ohm_m2": 13.7, "lowest_plasma_frequency_eV": 3.75, "highest_plasma_frequency_eV": 4.06, "resistivity_times_mean_free_path_along_best_axis_1e-16_ohm_m2": 12.9, "resistivity_times_mean_free_path_along_worst_axis_1e-16_ohm_m2": 14.1}, "ground_state": {"method": "r²SCAN", "program": "dft", "energy_above_hull_meV_per_atom": 11, "magnetic_order": "none"}, "notes_on_the_results": {"notes": ["The plasma frequency is 3.75 eV in the ab plane and 4.06 along c, with a root mean square of 3.86. On their own k-mesh, these sums have 0.33 states per eV and atom at the Fermi level.", "The resistivity times λ is 14.1 × 10⁻¹⁶ Ω m² in the ab plane and 12.9 along c, with a harmonic mean of 13.7.", "The remaining notes are on the crystal's structure and ground state.", "The crystal lies 11 meV per atom above another structure of this formula, a measured one (COD 2107291) in space group Cmcm."]}, "run_times": {"this_property": ["r²SCAN single point with band energies, 4 runs (8 atoms, 675 k-points): from 8 s (bands at 106 k-points) to 15 s (bands at 320 k-points) on 4 vCPUs (AMD EPYC), summing to 47 s.", "r²SCAN single point with band energies (8 atoms, 675 k-points, bands at 641 k-points): 7 s on 16 vCPUs (AMD EPYC).", "BoltzTraP2, band interpolation and Boltzmann transport, 3 runs (8 atoms, 5 bands): from 4 s (106 irreducible k-points) to 5 s (641 irreducible k-points) on 4 vCPUs (AMD EPYC), summing to 14 s.", "Together these used 5.9 vCPU-minutes."]}}